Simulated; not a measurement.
{"formula": "Mg4Ag4Ga3", "space_group": "C2/m", "property": "electric field gradients and quadrupole couplings", "method": {"name": "r²SCAN", "program": "dft", "known_error": "In our tests on 74 crystals, 83 quadrupole couplings of various elements lay typically 10% from the measured ones, and within 25% four times in five, though small ones can be far off."}, "notes": ["The gradients are for atoms at rest. Vzz is the tensor's principal value of largest size. A coupling is the size of eQVzz/h, for the isotope's tabulated quadrupole moment Q (Stone, IAEA, INDC(NDS)-0833, 2021). A site's number counts its element's sites in the structure's order."], "caution": "Some of these results are doubtful; see the notes after them.", "values": {"sites": {"Mg1": {"Vzz_1e21_V_per_m2": 0.51, "asymmetry": 0.55, "isotope": "25Mg", "quadrupole_coupling_size_MHz": 2.44, "highest_NQR_line_MHz": 0.697}, "Mg2": {"Vzz_1e21_V_per_m2": 0.43, "asymmetry": 0.49, "isotope": "25Mg", "quadrupole_coupling_size_MHz": 2.05, "highest_NQR_line_MHz": 0.589}, "Ag1": {"Vzz_1e21_V_per_m2": 6.73, "asymmetry": 0.36}, "Ag2": {"Vzz_1e21_V_per_m2": -1.42, "asymmetry": 0.98}, "Ga1": {"Vzz_1e21_V_per_m2": 8.02, "asymmetry": 0.83, "Vzz_axis": "at 88° to its shortest bond (to Ag)", "isotope": "69Ga", "quadrupole_coupling_size_MHz": 33.2, "highest_NQR_line_MHz": 18.4}, "Ga2": {"Vzz_1e21_V_per_m2": 4.37, "asymmetry": 0.77, "Vzz_axis": "at 84° to its shortest bond (to Ag)", "isotope": "69Ga", "quadrupole_coupling_size_MHz": 18.1, "highest_NQR_line_MHz": 9.9}}}, "structure": {"cell": {"a": 28.096, "b": 4.536, "c": 3.093, "beta": 91.76}, "sites": [["Mg", "4i", 0.1772, 0, 0.7061], ["Mg", "4i", 0.4456, 0, 0.3444], ["Ag", "4i", 0.0918, 0, 0.1757], ["Ag", "4i", 0.2667, 0, 0.2502], ["Ga", "2a", 0, 0, 0], ["Ga", "4i", 0.3536, 0, 0.7998]], "relaxed_in": "r²SCAN", "starting_structure": "a calculated one from the Alexandria database"}, "ground_state": {"method": "r²SCAN", "program": "dft", "energy_above_hull_meV_per_atom": 33, "magnetic_order": "none"}, "notes_on_the_results": {"notes": ["By Löwdin's projections, Ga1's p orbital along the axis of Vzz holds 0.78 electrons, and the two across it 1.15 each on average; Ga2's p orbital along the axis of Vzz holds 0.85 electrons, and the two across it 1.14 each on average. These counts move charge from anions to cations, so they compare only between sites with like neighbours, and to about 0.03 electron. In our tests such counts followed large changes of a gradient, but not always those of about 10%.", "At Mg1, Mg2, Ag1 and Ag2, a coarser mesh of k-points may change the gradient by up to a quarter, or by 0.04 × 10²¹ V/m² where it is small.", "Where the asymmetry is near 1, Vzz's sign and axis say little.", "The remaining notes are on the crystal's structure and ground state.", "The crystal's relaxation moved far from the starting structure.", "The crystal's relaxation began in space group P-1 with 11 atoms in the primitive cell, and ended within 0.03 Å of the higher symmetry of space group C2/m."]}, "run_times": {"this_property": ["r²SCAN single point with electric field gradients, 2 runs (11 atoms): 24 s (486 k-points) and 37 s (1,056 k-points) on 16 vCPUs (AMD EPYC).", "r²SCAN single point (11 atoms, 468 k-points): 29 s on 16 vCPUs (AMD EPYC).", "Together these used 24 vCPU-minutes."]}}